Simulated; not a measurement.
{"formula": "Nb3SeI6Br", "space_group": "P3m1", "property": "orbital make-up of the electronic states", "method": {"name": "r²SCAN+rVV10, with Löwdin's projections of the states", "program": "our DFT code", "known_error": "In our tests on 61 crystals, our DFT code and VASP agreed within 0.05 eV on a centre and 1 point on a share nine times in ten, but another choice of orbitals often changes a share by 10 to 60% of itself, and typically moves a centre by 0.1 eV, or by 0.3 for an early metal's d and 0.7 for a metal's p."}, "notes": ["Our DFT code projects the states on free atoms' orbitals, made orthogonal by Löwdin's method, and our own script averages over energy, so counts and shares are approximate.", "A shell's centre is the mean energy of the middle 80% of its filled states, over all its element's atoms, and its marks are the means around their 10% and 90% points. Its count includes its share of the bonds, so a formally empty shell has one too.", "Energies are from the valence-band top, and states are counted down to −17 eV. A shell may have gaps between its marks, so its centre is a mean and needn't be a level. Weight in a distant band can pull a mark far out, and the centre too.", "The shares of the highest filled and the lowest empty state are means over any states that are degenerate with them. Those within 0.3 eV can differ, since a flatter band nearby can outweigh that state.", "The rest of the states lies in shells that aren't named, such as most elements' outer s, or in no orbital, as between the atoms. Most metals' empty p shells aren't projected on, so their neighbours' counts and shares take in part of that weight.", "These states are calculated without spin–orbit coupling, which would split Br 4p, I 5p and Se 4p."], "caution": "The crystal's structure or ground state is in some doubt; see the notes after the results.", "structure": {"cell": {"a": 7.543, "c": 6.834}, "sites": [["Nb", "3d", 0.1321, 0.8679, 0], ["Se", "1a", 0, 0, 0.2701], ["I", "3d", 0.502, 0.498, 0.2308], ["I", "3d", 0.8304, 0.1696, 0.7284], ["Br", "1b", "1/3", "2/3", 0.811]], "relaxed_in": "r²SCAN+rVV10", "starting_structure": "a calculated one, made by putting other elements into a structure from the Materials Project or the Crystallography Open Database and relaxing it with the learned potential PET-OMat"}, "values": {"filled_shells": {"Nb 4d": {"electrons_per_atom": 4.1, "centre_eV": -2.16, "lower_mark_eV": null, "upper_mark_eV": -0.1}, "Se 4p": {"electrons_per_atom": 4.3, "centre_eV": -2.95, "lower_mark_eV": -4.6, "upper_mark_eV": -1.3}, "I 5p": {"electrons_per_atom": 5.1, "centre_eV": -2.92, "lower_mark_eV": -4.7, "upper_mark_eV": -1.1}, "Br 4p": {"electrons_per_atom": 5.4, "centre_eV": -3.33, "lower_mark_eV": -4.8, "upper_mark_eV": -1.7}}, "shares_within_0.3_eV_of_the_valence_band_top_percent": {"Nb 4d": 79, "I 5p": 14, "Se 4p": 4, "Br 4p": 1, "the rest": 2}, "shares_within_0.3_eV_of_the_conduction_band_bottom_percent": {"Nb 4d": 70, "I 5p": 26, "Se 4p": 1, "the rest": 4}, "shares_of_the_highest_filled_state_percent": {"Nb 4d": 69, "I 5p": 25, "Se 4p": 2, "the rest": 3}, "shares_of_the_lowest_empty_state_percent": {"Nb 4d": 74, "I 5p": 21, "Se 4p": 1, "the rest": 5}}, "ground_state": {"method": "r²SCAN+rVV10", "program": "our DFT code", "energy_above_hull_meV_per_atom": 18, "magnetic_order": "none"}, "notes_on_the_results": {"notes": ["Part of Nb 4d lies far down, among the s bands, which pull its lower mark down to −6.6 eV, so that isn't given as a value.", "The remaining notes are on the crystal's structure and ground state.", "At its size, the gap in r²SCAN+rVV10 is typically 20 to 40% too narrow, by our tests, and can be under half the real one."]}, "run_times": {"this_property": ["Our DFT code, r²SCAN+rVV10 single point with density of states (11 atoms, 5×5×5 k-mesh, 648-point k-mesh for the density of states): 55 s on 16 vCPUs (Intel Xeon)."]}}